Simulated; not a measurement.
{"formula": "TlGdSe2", "space_group": "R-3m", "property": "orbital make-up of the electronic states", "method": {"name": "r²SCAN+rVV10, with Löwdin's projections of the states", "program": "our DFT code", "known_error": "In our tests on 61 crystals, our DFT code and VASP agreed within 0.05 eV on a centre and 1 point on a share nine times in ten, but another choice of orbitals often changes a share by 10 to 60% of itself, and typically moves a centre by 0.1 eV, or by 0.3 for an early metal's d and 0.7 for a metal's p."}, "notes": ["Our DFT code projects the states on free atoms' orbitals, made orthogonal by Löwdin's method, and our own script averages over energy, so counts and shares are approximate.", "A shell's centre is the mean energy of the middle 80% of its filled states, over all its element's atoms, and its marks are the means around their 10% and 90% points. Its count includes its share of the bonds, so a formally empty shell has one too.", "r²SCAN puts Gd's filled 4f states about 3 eV too high, and its empty ones too low.", "Energies are from the valence-band top, and states are counted down to −12 eV, or −17 for Tl 6s, Tl 6p, Gd 5d and Se 4p. A shell may have gaps between its marks, so its centre is a mean and needn't be a level. Weight in a distant band can pull a mark far out, and the centre too.", "The shares of the highest filled and the lowest empty state are means over any states that are degenerate with them. Those within 0.3 eV can differ, since a flatter band nearby can outweigh that state.", "The rest of the states lies in shells that aren't named, such as most elements' outer s, or in no orbital, as between the atoms. Most metals' empty p shells aren't projected on, so their neighbours' counts and shares take in part of that weight.", "The d shell of Gd is wide enough to take in part of the neighbours' states, so its weight in the filled states can be too high.", "These states are calculated without spin–orbit coupling, which would split Gd 4f, Se 4p and Tl 6p.", "The remaining notes are on the crystal's structure and ground state.", "The gap in r²SCAN+rVV10 is typically 20 to 30% too narrow, by our tests.", "r²SCAN+rVV10 can choose the wrong magnetic order, or give one to a crystal that really has none."], "caution": "The crystal's structure or ground state is in some doubt; see the notes after the results.", "values": {"filled_shells": {"Tl 6s": {"electrons_per_atom": 1.9, "centre_eV": -4.84, "lower_mark_eV": -6.2, "upper_mark_eV": -1.4}, "Tl 6p": {"electrons_per_atom": 0.9, "centre_eV": null, "lower_mark_eV": null, "upper_mark_eV": -2.1}, "Gd 5d": {"electrons_per_atom": 1.8, "centre_eV": null, "lower_mark_eV": null, "upper_mark_eV": -1.7}, "Gd 4f": {"electrons_per_atom": 7.1, "centre_eV": -5.26, "lower_mark_eV": -5.3, "upper_mark_eV": -5.2}, "Se 4p": {"electrons_per_atom": 4.6, "centre_eV": -2.54, "lower_mark_eV": -4.3, "upper_mark_eV": -1.4}}, "shares_within_0.3_eV_of_the_valence_band_top_percent": {"Se 4p": 69, "Tl 6s": 20, "Gd 4f": 6, "Gd 5d": 2, "Tl 6p": 1, "the rest": 2}, "shares_within_0.3_eV_of_the_conduction_band_bottom_percent": {"Gd 4f": 65, "Gd 5d": 21, "Tl 6p": 6, "Se 4p": 3, "the rest": 4}, "shares_of_the_highest_filled_state_percent": {"Se 4p": 70, "Tl 6s": 20, "Gd 4f": 8, "the rest": 2}, "shares_of_the_lowest_empty_state_percent": {"Gd 5d": 42, "Gd 4f": 29, "Tl 6p": 12, "Se 4p": 5, "Tl 6s": 1, "the rest": 11}}, "structure": {"cell": {"a": 4.182, "c": 23.038}, "sites": [["Tl", "3a", 0, 0, 0], ["Gd", "3b", 0, 0, 0.5], ["Se", "6c", 0, 0, 0.236]], "relaxed_in": "r²SCAN+rVV10", "starting_structure": "a calculated one from the Materials Project"}, "ground_state": {"method": "r²SCAN+rVV10", "program": "our DFT code", "energy_above_hull_meV_per_atom": 0, "magnetic_order": "antiferromagnetic"}, "notes_on_the_results": {"notes": ["Part of Tl 6p lies far down, among the s bands, which pull its lower mark down to −12.7 eV, and can pull its centre too, which comes out at −4.74 eV, so neither is given as a value.", "Part of Gd 5d lies far down, among the s bands, which pull its lower mark down to −11.8 eV, and can pull its centre too, which comes out at −3.61 eV, so neither is given as a value.", "The remaining notes are on the crystal's structure and ground state.", "In rougher runs, whose k-points may differ, another magnetic order has nearly the lowest one's energy, and a gap in r²SCAN+rVV10 that is about 0.5 eV wider."]}, "run_times": {"this_property": ["Our DFT code, r²SCAN+rVV10 single point with density of states (8 atoms, 144 k-points, 1,568-point k-mesh for the density of states, spin-polarised): 54 s on 16 vCPUs (AMD EPYC)."]}}